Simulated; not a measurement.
{"formula": "SrWO4", "space_group": "P2_1/c", "property": "effective masses", "method": {"name": "r²SCAN without spin–orbit coupling or phonons, as the bare bands' conductivity masses, averaged over each edge's carriers at 300 K", "program": "The DFT code and BoltzTraP2 26.3.1", "known_error": "We have no test on bands as narrow as its holes', whose masses depend strongly on the functional, and whose real carriers often hop as small polarons, while in our tests the electrons' masses of 12 semiconductors were 8% off HSE06's."}, "notes": ["A carrier's mass is the harmonic mean over directions.", "The distance to the next band is the least at one k-point, among the states within 0.1 eV of the edge.", "A density-of-states mass gives the effective density of states at 300 K, and can lie under the conductivity mass where a band isn't parabolic.", "Coordinates of k are in the reciprocal axes of the conventional cell.", "The remaining notes are on the crystal's structure and ground state.", "In a wide-gap oxide of Ti, V, Nb, Ta, Mo or W, the gap in r²SCAN is typically 0 to 15% below the measured edge of absorption, by our tests."], "values": {"electron_mass_mₑ": 2.5, "electron_masses_by_direction_mₑ": {"at 8° from [10−1]": 1.3, "at 7° from [101]": 4.5, "along b": 4.6}, "electron_density_of_states_mass_mₑ": 2.2, "effective_density_of_conduction_states_at_300_K_per_cm3": 8e+19, "conduction_bottom_at": "Γ", "distance_to_the_next_conduction_band_eV": 0.04, "hole_mass_mₑ": 11, "hole_masses_by_direction_mₑ": {"at 14° from the normal to the bc plane": 7.0, "along b": 12, "at 14° from c": 24}, "hole_density_of_states_mass_mₑ": 11, "effective_density_of_valence_states_at_300_K_per_cm3": 9.3e+20, "valence_top_at": "zone-boundary point k = (0.5, 0, 0)", "distance_to_the_next_valence_band_eV": 0.0}, "structure": {"cell": {"a": 7.137, "b": 7.536, "c": 8.735, "beta": 126.71}, "sites": [["Sr", "4e", 0.1723, 0.1514, 0.2725], ["W", "4e", 0.3159, 0.6653, 0.1966], ["O", "4e", 0.1262, 0.6482, 0.6107], ["O", "4e", 0.1839, 0.0032, 0.7477], ["O", "4e", 0.3368, 0.6044, 0.0112], ["O", "4e", 0.3909, 0.2189, 0.1117]], "relaxed_in": "r²SCAN", "starting_structure": "a guess, made by putting other elements into another crystal's structure, and relaxing or resizing it with learned potentials"}, "ground_state": {"method": "r²SCAN", "program": "dft", "energy_above_hull_meV_per_atom": 65, "magnetic_order": "none"}, "notes_on_the_results": {"notes": ["The remaining notes are on the crystal's structure and ground state.", "The crystal lies 65 meV per atom above another structure of this formula, one from the Materials Project in space group I4_1/a."]}, "run_times": {"this_property": ["r²SCAN single point with band energies, 5 runs (24 atoms, 30 k-points): from 10 s (bands at 50 k-points) to 35 s (bands at 320 k-points) on 16 vCPUs (AMD EPYC), summing to 2.0 min.", "BoltzTraP2, band interpolation and Boltzmann transport (24 atoms, 17 bands, 425 irreducible k-points): 7 s on 4 vCPUs (Intel Xeon).", "Together these used 33 vCPU-minutes."]}}